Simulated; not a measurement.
{"material": "amorphous SiO₂/largely crystalline HfO₂ with an oxide layer of P", "family": "dipole layers between amorphous silica and largely crystalline hafnia", "design": {"dopant": "P", "codopant": null, "share": 50}, "added_cations_1e14_per_cm2": {"P": 7.26}, "method": "Learned potentials made this structure. NEP89 quenched the two films, and PET-MAD relaxed them, and then, with every mass set to 25 u, melted the middle of the stack at 5000 K, held it at 3200 K for 4.5 ps, cooled it to 1400 K in 9 ps and then to 100 K, and relaxed it. r²SCAN at 500 eV (PAW, Γ point, dipole correction) then relaxed it for up to 12 steps, towards 0.12 eV/Å. Atoms tagged 0 stayed where the potentials put them, and those tagged 2 moved as one body. The undoped stacks' and crystalline oxides' values were calculated beforehand in the DFT code, with the same PAW files. A threshold shift is the vacuum step of a blank, which is the same stack with a layer of HfO₂, less this stack's. In trials with P alone, no chain of bonds joined the silica to the hafnia in 3 of 16 cells. The shift of such a cell is that of two separate faces with the oxide between them, and not of a bonded gate stack.", "check_against_measurements": "This method missed its check: for six elements, differences between mean shifts were 0.32 V off, where 0.25 was allowed and predicting no change gives 0.44. That supports a large change's direction, and not its size. The other quantities are unchecked. No measured shift was compared for P.", "limits": "There is no silicon channel, gate metal or fixed charge, and the layer was put at the interface by hand. The potentials have no explicit long-range electrostatics. PET-MAD's energies favour large dipoles more than r²SCAN's do, so it probably exaggerates differences between layers. The slab's free faces can set its gap. The melt's height is fixed by an assumed volume for each oxide, which the added thickness mostly repeats.", "note": "This is one small glass. Its step scatters from glass to glass by 0.6 to 1.2 V, depending on the layer, so only the mean of many is a prediction. A state's shares are as the DFT code divides it among the atoms, and another division would give other shares.", "zero_of_the_shifts": "The blank only adds HfO₂ to HfO₂, which should shift nothing, yet its vacuum step lies 0.26 ± 0.05 V from that of the stack with no layer, for an unknown cause. So the zero of these shifts is unsure by about that much, and those from the blank were mostly more negative than the measured ones.", "threshold_shift_of_all_cells_V": {"mean": -0.386, "standard_error": 0.126, "cells": 123, "mean_from_the_stack_with_no_layer": -0.117}, "r2SCAN": {"vacuum_step_hafnia_less_silica_eV": -0.891, "slab_gap_eV": 4.1, "highest_filled_state_shares": {"O": 0.96, "Si": 0.0, "Hf": 0.04, "P": 0.0}, "lowest_empty_state_shares": {"O": 0.46, "Si": 0.0, "Hf": 0.53, "P": 0.01}, "threshold_shift_V": -0.537, "largest_force_left_eV_per_angstrom": 0.107, "dopants": {"P": {"effective_coordination_number": 3.8, "oxygen_bond_angstrom": 1.539, "share_of_its_oxygens_on_Si": 0.22, "share_of_its_oxygens_on_Hf": 0.48}}, "Si_O_Si_bridges": 45, "oxygens_on_one_Si": 6, "O_O_bonds": 0}, "structure_from_the_learned_potentials": {"cell_angstrom": [10.5, 10.5, 30.0], "elements": "O Si Si Si O O O Si O O O Si Si O Si O Si Si Si O Si O O Si O O O Si Si O O O O O Si O O Si O O Si O O O O Si O O Si O O O O Si O Si O O O Si Si O O Si O O O O O O O O O O O O O O O Hf O O O Hf O O O Hf O O Hf O Hf O O O O Hf O O O Hf O O Hf O O Hf Hf Hf O O O Hf O Hf O O O O O Hf Hf Hf Hf O O O Hf Hf O O Hf O O O Hf Hf Hf O Hf O O O P O O O O P O O O O O O O P O O P O O P O O O P O P O P", "tags": "0011110000011011100100011010011000111010011111001101010011111000110111101221211111121212122121112112222112212112212122121212211112221222112122211111111111111111111111111111", "positions_angstrom": [[3.377, 3.662, 5.786], [4.443, 4.417, 6.77], [7.228, 6.682, 8.92], [3.794, 1.952, 11.654], [7.901, 6.62, 12.736], [1.475, 6.512, 12.009], [4.053, 10.207, 8.235], [3.452, 9.07, 7.232], [10.32, 10.194, 5.6], [0.429, 7.787, 6.883], [9.6, 4.135, 7.098], [3.804, 8.704, 11.849], [4.738, 10.27, 9.733], [0.727, 4.237, 5.143], [5.783, 1.673, 13.67], [3.832, 0.59, 10.802], [1.023, 7.916, 11.257], [1.226, 7.245, 8.232], [0.24, 4.218, 8.216], [3.137, 5.154, 13.801], [5.361, 7.169, 6.715], [0.87, 9.965, 8.055], [9.397, 2.346, 5.109], [8.936, 8.936, 10.432], [0.714, 1.33, 9.893], [4.699, 8.564, 6.328], [8.279, 1.843, 10.575], [9.644, 3.925, 5.511], [10.428, 0.563, 8.73], [2.329, 8.88, 11.23], [9.283, 10.113, 9.36], [4.219, 6.012, 6.648], [7.773, 5.666, 7.742], [6.551, 6.678, 5.723], [1.193, 2.506, 10.89], [4.471, 2.996, 10.616], [9.793, 3.802, 9.461], [0.819, 9.331, 6.555], [4.434, 2.283, 13.088], [2.749, 7.837, 8.07], [1.814, 3.294, 5.989], [8.338, 7.681, 9.543], [2.236, 2.082, 12.019], [3.09, 9.817, 15.365], [6.529, 1.043, 12.404], [2.993, 5.99, 12.322], [6.019, 4.172, 6.378], [0.948, 5.666, 8.328], [7.237, 0.663, 10.992], [6.185, 0.506, 9.741], [9.992, 1.498, 7.477], [10.045, 8.53, 11.567], [1.41, 1.772, 5.579], [3.544, 4.066, 9.847], [2.364, 9.515, 6.104], [7.235, 5.285, 6.233], [3.984, 7.248, 12.532], [1.981, 3.604, 9.968], [0.715, 7.694, 9.671], [9.109, 3.21, 10.814], [7.152, 5.521, 11.667], [4.112, 3.984, 8.295], [5.928, 7.349, 8.243], [10.37, 1.303, 5.895], [6.582, 5.97, 10.26], [10.438, 3.063, 11.705], [1.483, 3.366, 7.587], [7.792, 9.678, 11.303], [4.825, 8.863, 10.579], [8.104, 4.282, 11.439], [3.557, 5.316, 10.929], [8.346, 4.826, 5.116], [6.014, 9.767, 17.786], [3.339, 5.297, 23.073], [10.338, 0.046, 23.07], [8.779, 1.369, 21.213], [6.838, 7.824, 22.883], [4.901, 3.804, 20.799], [8.469, 4.081, 21.15], [8.675, 0.151, 19.659], [5.05, 6.55, 21.238], [7.124, 6.972, 18.845], [6.818, 6.543, 15.186], [10.339, 3.823, 24.459], [3.688, 2.742, 18.308], [8.587, 2.53, 24.83], [8.929, 0.675, 17.722], [1.588, 1.16, 23.353], [1.644, 1.54, 21.41], [5.088, 7.782, 24.838], [3.339, 3.822, 24.456], [8.964, 2.294, 13.592], [5.09, 1.159, 23.353], [10.25, 6.179, 19.287], [1.581, 6.632, 21.276], [5.841, 2.756, 16.97], [3.337, 2.571, 22.87], [10.419, 7.592, 20.585], [1.652, 3.773, 20.351], [1.592, 4.97, 24.89], [3.338, 0.044, 23.067], [8.588, 6.415, 23.37], [1.588, 2.529, 24.824], [8.513, 8.541, 16.584], [0.033, 2.696, 20.73], [8.589, 10.226, 24.887], [10.339, 5.299, 23.077], [5.299, 0.046, 19.476], [10.338, 9.079, 24.466], [10.159, 9.506, 17.05], [0.4, 0.763, 19.619], [5.088, 2.528, 24.825], [10.331, 2.575, 22.872], [7.938, 2.569, 17.808], [5.089, 4.968, 24.888], [6.62, 7.719, 20.634], [10.33, 7.826, 22.884], [8.586, 7.783, 24.845], [1.696, 9.091, 20.408], [6.837, 2.572, 22.87], [8.266, 4.705, 14.267], [8.588, 1.162, 23.356], [6.646, 2.968, 20.785], [5.091, 6.411, 23.366], [6.84, 3.822, 24.458], [8.501, 6.834, 21.142], [5.142, 1.29, 21.145], [2.939, 5.92, 16.273], [6.621, 8.14, 16.896], [3.339, 9.078, 24.462], [6.84, 5.298, 23.075], [1.59, 10.225, 24.884], [8.532, 5.257, 19.572], [5.087, 10.224, 24.885], [1.586, 7.783, 24.837], [8.59, 4.97, 24.891], [3.315, 7.434, 20.706], [3.246, 2.647, 20.64], [6.839, 9.077, 24.464], [7.044, 4.033, 18.94], [1.589, 6.412, 23.367], [6.839, 0.044, 23.07], [3.336, 7.822, 22.882], [7.064, 9.637, 20.35], [2.674, 4.683, 15.246], [4.734, 4.921, 17.704], [6.649, 2.809, 14.422], [1.066, 8.233, 16.063], [1.52, 9.798, 18.034], [1.676, 10.343, 19.432], [8.556, 3.073, 15.999], [5.232, 0.629, 14.82], [3.066, 0.561, 19.552], [4.697, 8.791, 20.158], [9.486, 3.262, 18.922], [4.236, 9.7, 13.109], [5.413, 8.734, 15.177], [1.482, 9.28, 15.016], [9.663, 8.946, 19.257], [1.32, 4.184, 15.319], [8.206, 3.104, 14.523], [6.93, 1.47, 19.278], [3.801, 3.644, 15.806], [3.827, 6.203, 17.562], [0.564, 10.462, 15.434], [6.144, 5.182, 12.985], [4.736, 7.327, 17.266], [7.236, 5.847, 13.959], [3.051, 6.444, 18.839], [4.524, 3.401, 17.252], [1.542, 8.844, 13.616], [4.475, 9.764, 14.65]]}, "structure_after_r2SCAN": {"cell_angstrom": [10.5, 10.5, 30.0], "elements": "O Si Si Si O O O Si O O O Si Si O Si O Si Si Si O Si O O Si O O O Si Si O O O O O Si O O Si O O Si O O O O Si O O Si O O O O Si O Si O O O Si Si O O Si O O O O O O O O O O O O O O O Hf O O O Hf O O O Hf O O Hf O Hf O O O O Hf O O O Hf O O Hf O O Hf Hf Hf O O O Hf O Hf O O O O O Hf Hf Hf Hf O O O Hf Hf O O Hf O O O Hf Hf Hf O Hf O O O P O O O O P O O O O O O O P O O P O O P O O O P O P O P", "tags": "0011110000011011100100011010011000111010011111001101010011111000110111101221211111121212122121112112222112212112212122121212211112221222112122211111111111111111111111111111", "positions_angstrom": [[3.377, 3.662, 5.786], [4.443, 4.417, 6.77], [7.222, 6.676, 8.913], [3.782, 1.919, 11.638], [7.852, 6.539, 12.71], [1.476, 6.503, 11.929], [4.053, 10.207, 8.235], [3.452, 9.07, 7.232], [10.32, 10.194, 5.6], [0.429, 7.787, 6.883], [9.6, 4.135, 7.098], [3.845, 8.649, 11.73], [4.781, 10.271, 9.694], [0.727, 4.237, 5.143], [5.76, 1.557, 13.604], [3.861, 0.593, 10.74], [1.044, 7.942, 11.238], [1.226, 7.245, 8.232], [0.24, 4.218, 8.216], [3.122, 5.048, 13.604], [5.361, 7.169, 6.715], [0.87, 9.965, 8.055], [9.397, 2.346, 5.109], [8.956, 8.918, 10.404], [0.694, 1.314, 9.909], [4.699, 8.564, 6.328], [8.308, 1.808, 10.535], [9.644, 3.925, 5.511], [10.428, 0.563, 8.73], [2.397, 8.832, 11.055], [9.278, 10.093, 9.324], [4.219, 6.012, 6.648], [7.773, 5.666, 7.742], [6.551, 6.678, 5.723], [1.189, 2.495, 10.891], [4.46, 3.02, 10.661], [9.799, 3.769, 9.438], [0.819, 9.331, 6.555], [4.395, 2.184, 13.094], [2.749, 7.837, 8.07], [1.814, 3.294, 5.989], [8.343, 7.648, 9.55], [2.223, 2.024, 12.001], [3.122, 9.604, 15.21], [6.466, 0.984, 12.296], [2.988, 5.971, 12.204], [6.019, 4.172, 6.378], [0.948, 5.666, 8.328], [7.257, 0.634, 10.93], [6.228, 0.494, 9.659], [9.992, 1.498, 7.477], [10.064, 8.556, 11.55], [1.41, 1.772, 5.579], [3.543, 4.051, 9.826], [2.364, 9.515, 6.104], [7.235, 5.285, 6.233], [4.0, 7.208, 12.448], [1.991, 3.573, 9.968], [0.673, 7.704, 9.652], [9.117, 3.183, 10.79], [7.111, 5.47, 11.609], [4.112, 3.984, 8.295], [5.928, 7.349, 8.243], [10.37, 1.303, 5.895], [6.535, 5.964, 10.229], [10.451, 3.112, 11.686], [1.483, 3.366, 7.587], [7.804, 9.655, 11.267], [4.9, 8.853, 10.505], [8.071, 4.252, 11.332], [3.556, 5.367, 10.791], [8.346, 4.826, 5.116], [6.009, 9.637, 17.499], [3.282, 5.158, 22.745], [10.281, -0.093, 22.742], [8.719, 1.22, 20.886], [6.78, 7.686, 22.555], [4.856, 3.666, 20.509], [8.464, 3.935, 20.86], [8.592, 0.004, 19.338], [4.987, 6.428, 20.913], [7.061, 6.876, 18.524], [6.822, 6.272, 15.17], [10.282, 3.684, 24.13], [3.705, 2.602, 18.056], [8.53, 2.391, 24.502], [8.861, 0.535, 17.404], [1.531, 1.021, 23.024], [1.592, 1.372, 21.07], [5.03, 7.643, 24.51], [3.282, 3.683, 24.127], [8.906, 2.129, 13.325], [5.033, 1.02, 23.024], [10.201, 6.069, 18.962], [1.522, 6.506, 20.953], [5.825, 2.706, 16.694], [3.28, 2.432, 22.541], [10.367, 7.463, 20.268], [1.597, 3.627, 20.037], [1.535, 4.831, 24.561], [3.281, -0.095, 22.739], [8.531, 6.276, 23.042], [1.53, 2.39, 24.495], [8.493, 8.395, 16.286], [-0.016, 2.547, 20.412], [8.532, 10.087, 24.558], [10.282, 5.16, 22.749], [5.23, -0.085, 19.155], [10.28, 8.94, 24.137], [10.11, 9.382, 16.769], [0.344, 0.636, 19.258], [5.031, 2.389, 24.496], [10.274, 2.436, 22.543], [7.895, 2.437, 17.521], [5.032, 4.83, 24.56], [6.556, 7.594, 20.336], [10.272, 7.687, 22.556], [8.529, 7.644, 24.517], [1.628, 8.984, 20.134], [6.78, 2.434, 22.542], [8.299, 4.55, 14.091], [8.531, 1.024, 23.027], [6.592, 2.828, 20.48], [5.034, 6.272, 23.038], [6.783, 3.683, 24.13], [8.444, 6.693, 20.816], [5.085, 1.155, 20.817], [2.817, 5.764, 16.046], [6.623, 7.962, 16.697], [3.281, 8.939, 24.134], [6.783, 5.159, 22.747], [1.532, 10.086, 24.555], [8.513, 5.102, 19.285], [5.03, 10.086, 24.556], [1.529, 7.644, 24.509], [8.533, 4.832, 24.562], [3.254, 7.331, 20.41], [3.198, 2.516, 20.33], [6.782, 8.938, 24.136], [7.005, 3.921, 18.659], [1.532, 6.273, 23.038], [6.782, -0.094, 22.742], [3.279, 7.684, 22.553], [7.001, 9.507, 20.064], [2.609, 4.535, 15.013], [4.661, 4.828, 17.451], [6.672, 2.692, 14.296], [0.999, 8.091, 15.742], [1.483, 9.602, 17.752], [1.62, 10.208, 19.128], [8.672, 2.88, 15.756], [5.257, 0.48, 14.749], [3.009, 0.424, 19.214], [4.645, 8.658, 19.827], [9.44, 3.134, 18.614], [4.253, 9.669, 12.966], [5.469, 8.556, 14.913], [1.498, 9.178, 14.785], [9.606, 8.819, 18.934], [1.266, 4.003, 15.007], [8.232, 2.947, 14.313], [6.874, 1.34, 18.964], [3.731, 3.509, 15.585], [3.748, 6.107, 17.284], [0.616, 10.376, 15.194], [6.121, 5.058, 12.915], [4.644, 7.227, 16.94], [7.231, 5.678, 13.891], [2.968, 6.354, 18.549], [4.498, 3.311, 17.002], [1.591, 8.8, 13.365], [4.512, 9.616, 14.499]]}, "run_times": ["melt and quench of 2 cells with the learned potential PET-MAD, 64 runs (172 atoms): 2,562 to 6,478 s each on 4 vCPUs (AMD EPYC, Intel Xeon).", "r²SCAN relaxation, 127 runs (172 atoms): 106 to 929 s each on 16 vCPUs (AMD EPYC, Intel Xeon).", "HSE06 single point, 4 runs (172 atoms): 365 to 768 s each on 16 vCPUs (AMD EPYC, Intel Xeon)."]}